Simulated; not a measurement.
{"formula": "CsAg3S2", "space_group": "C2/m", "property": "Seebeck coefficient against doping and temperature", "of": {"carriers": "holes"}, "method": {"name": "Boltzmann equation at a constant relaxation time, on HSE06's bands with spin–orbit coupling, as our own script fitted them to its levels and r²SCAN's", "program": "The DFT code and BoltzTraP2 26.3.1", "known_error": "In our tests on 16 doped crystals with gaps under 1 eV in r²SCAN, it missed 66 measured coefficients by 20 μV/K in the median, and nine in ten by under 70. Our checks add no k-points between the lines that a note describes, so a value can occasionally be off by several times what they show, above all where many bands cross near an edge, as in a supercell."}, "notes": ["Each mass is that of one parabolic band with as many holes and the same conductivity or Seebeck coefficient.", "While one sign of carrier conducts, the coefficient depends on how the relaxation time changes with energy, and not on its length. The second set of values has scattering in proportion to the density of states, which in doped crystals missed measurements by more, nearly always falling short, and sometimes had the wrong sign.", "The highest power factor is sought among the dopings of 10¹⁷ to 10²¹ per cm³ that give the coefficient the carriers' own sign, and leave the Fermi level within 0.5 eV of the gap.", "Doping only moves the Fermi level in the static crystal's bands, which is crude at 10²¹ per cm³. Phonon drag and polarons are left out, and whether the crystal can be so doped or so heated isn't calculated.", "The remaining notes are on the crystal's structure and ground state.", "A real form can lie above another if it is made at high pressure or temperature. DFT can also misrank two forms, as r²SCAN puts rutile above anatase, and hcp Co above bcc.", "r²SCAN puts Cu's and Ag's filled d levels too high, so such a compound's gap is typically 0.6 to 1.1 eV too narrow, and can close."], "caution": "Some of these results are doubtful; see the notes after them.", "values": {"net_doping_per_cm3": [1e+18, 1e+19, 1e+20, 1e+21], "seebeck_coefficient_microvolt_per_K": {"300 K": [590, 392, 197, 51], "600 K": [663, 465, 269, 97], "900 K": [706, 511, 314, 131]}, "seebeck_coefficient_with_scattering_by_density_of_states_microvolt_per_K": {"300 K": [558, 361, 168, 42], "600 K": [634, 436, 241, 80], "900 K": [624, 482, 286, 104]}, "seebeck_coefficient_by_axis_microvolt_per_K": {"best conducting": {"300 K": [591, 393, 197, 43], "600 K": [658, 460, 263, 87], "900 K": [700, 503, 306, 121]}, "second": {"300 K": [560, 362, 166, 124], "600 K": [695, 498, 319, 161], "900 K": [772, 585, 388, null]}, "third": {"300 K": [null, null, null, -17], "600 K": [727, 526, 303, 76], "900 K": [661, 498, 299, null]}}, "conductivity_over_relaxation_time_1e18_per_ohm_m_s": {"300 K": [0.032, 0.32, 3.1, 20], "600 K": [0.026, 0.26, 2.5, 20], "900 K": [0.022, 0.22, 2.2, 19]}, "conductivity_over_relaxation_time_by_axis_1e18_per_ohm_m_s": {"best conducting": {"300 K": [0.087, 0.87, 8.4, 53], "600 K": [0.069, 0.69, 6.7, 50], "900 K": [0.058, 0.58, 5.7, 46]}, "second": {"300 K": [0.0084, 0.083, 0.74, 7.0], "600 K": [0.006, 0.06, 0.59, 8.4], "900 K": [0.007, 0.069, 0.71, 8.9]}, "third": {"300 K": [null, null, null, 1.1], "600 K": [0.0025, 0.025, 0.25, 1.3], "900 K": [0.0023, 0.023, 0.22, 1.5]}}, "undoped_seebeck_coefficient_microvolt_per_K": {"900 K": -394}, "undoped_seebeck_coefficient_with_scattering_by_density_of_states_microvolt_per_K": {"900 K": -716}, "undoped_seebeck_coefficient_by_axis_microvolt_per_K": {"best conducting": {"900 K": -14}, "second": {"900 K": -738}, "third": {"900 K": -665}}, "undoped_conductivity_over_relaxation_time_1e18_per_ohm_m_s": {"900 K": 0.0023}, "undoped_conductivity_over_relaxation_time_by_axis_1e18_per_ohm_m_s": {"best conducting": {"900 K": 0.0031}, "second": {"900 K": 0.002}, "third": {"900 K": 0.0019}}, "undoped_carriers_of_each_sign_per_cm3": {"900 K": 2.3e+16}, "fermi_level_below_the_valence_band_top_eV": {"300 K": [-0.12, -0.06, 0.01, 0.14], "600 K": [-0.29, -0.17, -0.05, 0.13], "900 K": [-0.48, -0.3, -0.12, 0.11]}, "conductivity_mass_in_electron_masses": {"300 K": [0.87, 0.88, 0.91, 1.4], "600 K": [1.1, 1.1, 1.1, 1.4], "900 K": [1.3, 1.3, 1.3, 1.5]}, "seebeck_mass_in_electron_masses": {"300 K": [2.1, 2.1, 2.0, 1.7], "600 K": [1.9, 1.9, 1.8, 1.7], "900 K": [1.8, 1.8, 1.8, 1.7]}, "highest_power_factor_over_relaxation_time_1e10_W_per_m_K2_s": {"300 K": 12, "600 K": 23, "900 K": 34}, "doping_at_that_power_factor_per_cm3": {"300 K": 1e+20, "600 K": 3e+20, "900 K": 6e+20}, "seebeck_coefficient_at_that_power_factor_microvolt_per_K": {"300 K": 175, "600 K": 169, "900 K": 168}, "gap_of_these_bands_eV": 1.31}, "structure": {"cell": {"a": 16.147, "b": 4.325, "c": 9.118, "beta": 112.88}, "sites": [["Cs", "4i", 0.1343, 0, 0.0414], ["Ag", "4i", 0.0601, 0, 0.4056], ["Ag", "4i", 0.3104, 0, 0.5824], ["Ag", "4i", 0.4053, 0, 0.3561], ["S", "4i", 0.1918, 0, 0.689], ["S", "4i", 0.4769, 0, 0.7631]], "relaxed_in": "r²SCAN", "starting_structure": "a measured one from the Crystallography Open Database"}, "ground_state": {"method": "r²SCAN", "program": "dft", "energy_above_hull_meV_per_atom": 21, "magnetic_order": "none"}, "notes_on_the_results": {"notes": ["The bands are r²SCAN's, corrected by a fit to HSE06's own levels at 37 k-points. Near the edges the fit misses a point that is left out of it by about 3 meV, on average.", "The bands have a gap of 1.31 eV, against a gap of 0.74 eV in r²SCAN with spin–orbit coupling.", "Within 0.3 eV of their top, the valence bands have maxima at the zone-boundary point k = (1, 0, −0.5) (one valley) and at Γ (one valley, 0.10 eV lower). Here k is in the reciprocal axes of the conventional cell. Valleys with a barrier of under 15 meV between them count as one. Where two bands cross, the interpolation can make the crossing look like a valley.", "The sums count the calculated bands' states within 1.2 eV of the band edges, with BoltzTraP2's limit on the Fermi function's argument (fd._FD_XMAX) set to 60. For the second set, our script finds the mean squared velocity at each energy in bins of 0.005 meV, on up to eight randomly shifted k-meshes.", "BoltzTraP2 interpolated the bands from 2,564 k-points that symmetry leaves distinct, and misses further points near the edges by about 1 meV. The crystal's lattice planes lie up to 8.4 Å apart, so each k-point near a band edge was put on a line of 16 across the zone, at right angles to those planes. As a check, the sums were repeated with lines of half as many, and with a Fourier series that is smoother from one line to the next, each time with other random shifts. That changes the given tables of Seebeck coefficients and conductivities by 5% or less, with a coefficient's size taken as at least 86 μV/K and at most 500. Any that it changes by over 5%, or doesn't give, is null, as is an axis's coefficient wherever its conductivity is. So is any mass or power factor that rests on one, or itself changes by over 10%, or whose best doping isn't settled. The values along an axis are null wherever it conducts under 2% as well as the best, since the fit's errors of a few meV can exceed the bands' own dispersion along it.", "At 900 K and light doping, the undoped crystal's own electrons and holes shrink the second set's values. Those values then hang on the gap.", "The undoped values hang on the gap, and the coefficient above all on the assumption that electrons and holes have the same relaxation time. At 900 K they hold only for a perfect crystal, since a real one's defects can outnumber so few carriers. At 300 and 600 K so few carriers cross the gap that they aren't given.", "The values without an axis are for grains of all orientations side by side. In so low a symmetry the axes are the conductivity's principal ones, which are found anew at each doping and temperature. It can conduct under 5% as well along the third as it does at best, so the coefficient there is of little use, and a few carriers of the other sign can set it.", "The remaining notes are on the crystal's structure and ground state.", "The crystal lies 21 meV per atom above another structure of this formula, one built by analogy with a form of CsAu₃S₂, in space group P-3m1."]}, "run_times": {"this_property": ["r²SCAN+SOC single point with band energies, 8 runs (12 atoms, 80 k-points): from 14 s (bands at 5 k-points) to 54 s (bands at 79 k-points) on 16 vCPUs (AMD EPYC), summing to 4.9 min.", "Gaussian-process model of a hybrid's correction to the bands, 3 runs: 2 to 3 s each on 4 vCPUs (AMD EPYC), summing to 8 s.", "HSE06+SOC single point with band energies, 3 runs (12 atoms, 16 k-points, light settings): from 64 s (bands at 9 k-points) to 76 s (bands at 12 k-points) on 32 vCPUs (AMD EPYC), summing to 3.6 min.", "r²SCAN+SOC single point with band energies, 22 runs (12 atoms, 80 k-points): from 41 s to 2.5 min (both of those: bands at 100 k-points) on 16 vCPUs (Intel Xeon), summing to 34 min.", "BoltzTraP2, band interpolation and Boltzmann transport, 3 runs (12 atoms, 9 bands): from 16 s (1,292 irreducible k-points) to 31 s (2,564 irreducible k-points) on 4 vCPUs (Intel Xeon), summing to 74 s.", "BoltzTraP2, band interpolation and search for valleys (12 atoms, 9 bands, 372 irreducible k-points): 4 s on 4 vCPUs (Intel Xeon).", "Together these used 12 vCPU-hours."]}}